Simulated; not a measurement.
{"formula": "MgTe", "space_group": "F-43m", "property": "pair of antisites", "of": {"defect": "Mg and Te on each other's sites", "charge": 0}, "method": {"name": "r²SCAN+rVV10 supercell, relaxed in a fixed cell", "program": "dft", "known_error": "It wasn't checked against measurement; in our tests larger cells changed it by up to 0.52 eV, and may change it by more where the two atoms aren't neighbours or leave their sites."}, "notes": ["Two nearby atoms of unlike elements, from among Mg and Te, were exchanged in a supercell of 64 atoms that repeats every 12.9 Å, and all atoms were relaxed in the fixed cell.", "Only the neutral defect was calculated, though in a crystal with a gap a charged one may cost less.", "The values leave out spin–orbit coupling.", "The remaining notes are on the crystal's structure and ground state.", "The gap in r²SCAN+rVV10 is typically 20 to 30% too narrow, by our tests.", "With spin–orbit coupling a gap in r²SCAN+rVV10 is usually too narrow, so it needn't be nearer the real one than the gap without."], "values": {"energy_to_exchange_two_nearby_atoms_eV": 7.1}, "structure": {"cell": {"a": 6.441}, "sites": [["Mg", "4a", 0, 0, 0], ["Te", "4c", 0.25, 0.25, 0.25]], "relaxed_in": "r²SCAN+rVV10", "starting_structure": "a calculated one from the Open Quantum Materials Database"}, "ground_state": {"method": "r²SCAN+rVV10", "program": "dft", "energy_above_hull_meV_per_atom": 0, "magnetic_order": "none"}, "notes_on_the_results": {"notes": ["The pair is Mg–Te (2.79 Å), whose exchange takes 7.10 eV.", "The mean distance to the atoms that were nearest to each site goes from 2.79 to 3.06 Å with Te on Mg's site (3 Te and 1 Mg, which end at 2.64 to 3.20 Å) and from 2.79 to 3.05 Å with Mg on Te's site (1 Te and 3 Mg, which end at 2.64 to 3.18 Å). Those atoms are each site's nearest before the swap, and needn't be so afterwards. In all, 1 Te and 1 Mg move by 0.7 to 0.8 Å.", "The exchanged atoms' moments: Te +0.3 μB, against +0.0 on its own site. Each is counted in a sphere whose size follows the atom's shortest bond, so part of a change can come from that. It has a moment of 2.00 μB. The crystal's gap in r²SCAN+rVV10 is 3.10 eV, and the swap leaves 3.0 electrons in it, about 0.6 eV above the valence band (from 0.4 to 0.9 eV in this cell), and 2.0 electrons in it, about 1.8 eV above the valence band, and 4.0 empty states in it, about 2.4 eV above the valence band, and 2.0 empty states in it, about 2.8 eV above the valence band. Further filled levels lie up to about 0.3 eV above the valence band.", "A learned potential (PET-OMat) gave DFT its first guess, and found no other low minimum by pushing the atoms around this pair, leaving aside any in which it goes back."]}, "run_times": {"this_property": ["The learned potential PET-OMat, relaxations of a supercell with an antisite pair (64 atoms, 1 defect position): 54 s on 16 vCPUs (AMD EPYC).", "r²SCAN+rVV10 relaxation in a fixed cell (64 atoms, 4 k-points, 6 steps): 35 s on 16 vCPUs (AMD EPYC).", "r²SCAN+rVV10 single point, 5 runs (64 atoms, spin-polarised): from 25 s (4 k-points) to 89 s (3×3×3 k-mesh) on 16 vCPUs (AMD EPYC), summing to 3.9 min.", "r²SCAN+rVV10 single point, 2 runs (2 atoms): 4 s (128 k-points) and 5 s (864 k-points) on 4 vCPUs (AMD EPYC).", "r²SCAN+rVV10 relaxation in a fixed cell, 2 runs (64 atoms, 4 k-points): 18 s (4 steps) and 56 s (spin-polarised, 6 steps) on 16 vCPUs (AMD EPYC).", "Together these used 1.8 vCPU-hours.", "Its runs, timed or not, include those on the perfect crystal."]}}